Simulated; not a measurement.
{"formula": "MoSe2", "space_group": "P6_3/mmc", "property": "point defect", "of": {"defect": "Mo vacancy"}, "method": {"name": "HSE06 supercell at one k-point, with the atoms relaxed from where r²SCAN+rVV10 left them after a search in PBEsol, and corrected for its size, with r²SCAN+rVV10's changes of energy in a larger supercell of 114 atoms", "program": "VASP 6.6.1, with our DFT code for the band gap and the permittivities, and pydefect 0.10.1 for the correction", "known_error": "This sort of defect wasn't checked systematically, but donors' levels deeper than 0.1 eV were 0.3 eV from measured ones on average, and anion vacancies' 0.5 eV; those tests had no larger supercell and no relaxation in the hybrid."}, "notes": ["Charges from +2 to −4 were calculated, in a supercell of 54 atoms whose images lie 9.9 Å apart. There, at one mean-value k-point, away from Γ, VASP relaxed 43 defect structures with PBEsol, and then, with r²SCAN+rVV10, the best at each charge that the defect held. A relaxation stops, often at its first step in the second functional, once it is predicted to gain under 4 meV more in the first or 8 meV in the second, and that gain is counted. One that runs out of steps may have up to 50 meV left. The size correction (after Kumagai and Oba) uses a static permittivity of 6.8 to 16.4 by axis.", "At a charge of −2 or above, the vacancy's holes can bond the anions around it in many ways. So further starting structures brought those anions together, or moved one towards the empty site. The most promising new structures, if any, were also relaxed in r²SCAN+rVV10, and count where it finds them clearly lower. A still lower one isn't ruled out.", "Each charge's spin was chosen at a k-point that splits degenerate levels, and in PBEsol unless another came close there, so a higher one may be the true one."], "caution": "Some of these results are doubtful; see the notes after them.", "structure": {"cell": {"a": 3.305, "c": 13.092}, "sites": [["Mo", "2c", "1/3", "2/3", 0.25], ["Se", "4f", "1/3", "2/3", 0.6234]], "relaxed_in": "r²SCAN+rVV10", "starting_structure": "a calculated one from the Materials Project"}, "values": {"host_band_gap_eV": 1.41, "stable_charges": [1, 0, -1, -2], "transition_levels": [{"charges": "+1/0", "above_valence_band_eV": 0.06, "below_conduction_band_eV": 1.35}, {"charges": "0/-1", "above_valence_band_eV": 0.43, "below_conduction_band_eV": 0.98}, {"charges": "-1/-2", "above_valence_band_eV": 1.02, "below_conduction_band_eV": 0.39}], "capture_of_a_carrier": {"charge_before": 0, "captures": "electron", "zero_phonon_line_eV": 0.98, "relaxation_energy_eV": 0.12, "mean_phonon_energy_meV": 18, "huang_rhys_factor": 6.5, "classical_barrier_to_nonradiative_capture_eV": 1.56, "emission_peak_if_radiative_eV": 0.86, "emission_width_at_300_K_eV": 0.19}}, "ground_state": {"method": "r²SCAN+rVV10", "program": "our DFT code", "energy_above_hull_meV_per_atom": 0, "magnetic_order": "none"}, "notes_on_the_results": {"notes": ["VASP then relaxed the perfect cell and seven of the defect's structures in HSE06, on the same lattice but without dispersion forces. The perfect cell's atoms moved by up to 0.02 Å, which gained 0.18 eV, and the defect's structures were given the same moves beforehand. The valence-band top is the perfect cell's highest level, moved by r²SCAN's step from its k-point to the true top. The gap of 1.41 eV is HSE06's by our DFT code on r²SCAN's structure, plus the 0.02 eV by which relaxing widened it at the cell's k-point.", "With r²SCAN+rVV10, VASP also relaxed the states that are stable or nearly so in a larger supercell, of 114 atoms whose images lie 14.4 Å apart, and corrected them likewise. That changed their energies by +0.20 eV at +1, +0.17 eV at 0, +0.18 eV at −1, +0.14 eV at −2, +0.10 eV at −3 and +0.30 eV at −4. HSE06 wasn't run in that cell, and its energies at those charges are given the same changes.", "As the Fermi level rises through the gap, the defect's charge goes from +1 to 0, then −1, then −2. (+1/0) lies 0.06 eV above the valence-band top and 1.35 eV below the conduction-band bottom. (0/−1) lies 0.43 eV above the valence-band top and 0.98 eV below the conduction-band bottom. (−1/−2) lies 1.02 eV above the valence-band top and 0.39 eV below the conduction-band bottom.", "Counting from the valence-band top, the study from r²SCAN+rVV10's energies, in HSE06's gap of 1.39 eV on r²SCAN's structure, has (+1/0) at 0.07 eV; (0/−1) at 0.45 eV; (−1/−2) at 0.98 eV; (−2/−3) at 1.22 eV.", "At a charge of −2, with two unpaired electrons and 75% of the atoms' spin on four Mo and two Se, its 6 nearest Se (at first 2.51 Å away) move by up to 0.1 Å outwards and 0.2 Å inwards. At a charge of −1, with three unpaired electrons and 68% of the atoms' spin on three Mo and two Se, its 6 nearest Se (at first 2.51 Å away) move by up to 0.2 Å inwards. At a charge of 0, with two unpaired electrons and 64% of the atoms' spin on four Mo, its 6 nearest Se (at first 2.51 Å away) move by up to 0.1 Å outwards and 0.3 Å inwards. At a charge of +1, with three unpaired electrons and 74% of the atoms' spin on two Mo and six Se, its 6 nearest Se (at first 2.51 Å away) move by up to 0.1 Å outwards and 0.2 Å inwards.", "The defect's own relaxation in HSE06 gained 0.02 eV at +2, 0.02 eV at +1, 0.01 eV at 0, 0.02 eV at −1, 0.03 eV at −2, 0.02 eV at −3 and 0.01 eV at −4.", "At a charge of 0 the defect can capture an electron from the conduction-band bottom, which frees 0.98 eV. The atoms then move, by 2.3 amu^½ Å in mass-weighted distance, and give 0.12 eV to phonons, so the emission peaks at 0.86 eV. By the forces that set off that motion, the phonons' mean energy is 18 meV, and so the Huang–Rhys factor is 6.5. That makes the band 0.11 eV wide at half its height in the cold, and 0.19 eV at 300 K. The two states' parabolas cross 1.6 eV up, which is the classical barrier to capture without light. Any error in HSE06's gap passes into these energies. Stiff modes rule the phonons' mean energy, so the Huang–Rhys factor is a lower bound. In our one test, HSE06 put the emission of C in GaN 0.6 eV too low.", "In r²SCAN another spin lay about as low at a charge of 0, −2 and −3. The hybrid wasn't run with that spin, so such a charge may be more stable than it seems here.", "The level (+1/0) lies so near the valence-band top that the charge +1 may not be stable.", "The remaining notes are on the crystal's structure and ground state.", "At its size, the gap in r²SCAN+rVV10 is typically 20 to 40% too narrow, by our tests, and can be under half the real one."]}, "run_times": {"this_property": ["Our DFT code, r²SCAN single point, 2 runs (6 atoms): 9 s (98 k-points) and 13 s (363 k-points) on 4 vCPUs (Intel Xeon).", "Our DFT code, r²SCAN single point with band energies, 3 runs (6 atoms): from 6 s (243 k-points, bands at 4 k-points) to 12 s (98 k-points, bands at 18 k-points) on 4 vCPUs, summing to 26 s.", "Our DFT code, HSE06 single point with band energies (6 atoms, 128 k-points, bands at 3 k-points): 28 s on 16 vCPUs (AMD EPYC).", "Our DFT code, r²SCAN DFPT Γ-point phonons, permittivity and Born charges with their ground state (6 atoms, 300 k-points, further k-points of its own for the field's response): 25 s on 16 vCPUs (AMD EPYC).", "pydefect, finite-size charge corrections, 59 runs: 2 to 4 s each on 4 vCPUs, summing to 2.3 min.", "Its runs, timed or not, include those on the perfect crystal, and the semilocal search for the defect's structures."]}}